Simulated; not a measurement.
{"formula": "C6H10BF4N3O2", "space_group": "P2_1", "property": "orbital make-up of the electronic states", "method": {"name": "r²SCAN+rVV10, with Löwdin's projections of the states", "program": "our DFT code", "known_error": "In our tests on 61 crystals, our DFT code and VASP agreed within 0.05 eV on a centre and 1 point on a share nine times in ten, but another choice of orbitals often changes a share by 10 to 60% of itself, and typically moves a centre by 0.1 eV, or by 0.3 for an early metal's d and 0.7 for a metal's p."}, "notes": ["Our DFT code projects the states on free atoms' orbitals, made orthogonal by Löwdin's method, and our own script averages over energy, so counts and shares are approximate.", "A shell's centre is the mean energy of the middle 80% of its filled states, over all its element's atoms, and its marks are the means around their 10% and 90% points. Its count includes its share of the bonds, so a formally empty shell has one too.", "Energies are from the valence-band top, and states are counted down to −12 eV. A shell may have gaps between its marks, so its centre is a mean and needn't be a level. Weight in a distant band can pull a mark far out, and the centre too.", "The shares of the highest filled and the lowest empty state are means over any states that are degenerate with them. Those within 0.3 eV can differ, since a flatter band nearby can outweigh that state.", "The rest of the states lies in shells that aren't named, such as most elements' outer s, or in no orbital, as between the atoms.", "The remaining notes are on the crystal's structure and ground state.", "In a crystal of molecules, the gap in r²SCAN+rVV10 was typically 35 to 45% narrower than by G₀W₀ in our tests."], "caution": "Some of these results are doubtful; see the notes after them.", "values": {"filled_shells": {"C 2p": {"electrons_per_atom": 2.6, "centre_eV": -5.22, "lower_mark_eV": -9.6, "upper_mark_eV": -0.9}, "H 1s": {"electrons_per_atom": 0.6, "centre_eV": -6.65, "lower_mark_eV": -10.6, "upper_mark_eV": -3.3}, "B 2p": {"electrons_per_atom": 0.8, "centre_eV": -6.48, "lower_mark_eV": -6.9, "upper_mark_eV": -5.5}, "O 2p": {"electrons_per_atom": 4.7, "centre_eV": -2.52, "lower_mark_eV": -6.5, "upper_mark_eV": -0.3}, "N 2p": {"electrons_per_atom": 3.7, "centre_eV": -6.58, "lower_mark_eV": -10.7, "upper_mark_eV": -2.3}, "F 2p": {"electrons_per_atom": 5.6, "centre_eV": -4.25, "lower_mark_eV": -7.1, "upper_mark_eV": -2.7}}, "shares_within_0.3_eV_of_the_valence_band_top_percent": {"C 2p": 58, "O 2p": 34, "N 2p": 3, "H 1s": 2, "F 2p": 1, "the rest": 2}, "shares_within_0.3_eV_of_the_conduction_band_bottom_percent": {"C 2p": 56, "N 2p": 34, "H 1s": 2, "O 2p": 1, "the rest": 7}, "shares_of_the_highest_filled_state_percent": {"C 2p": 64, "O 2p": 29, "H 1s": 2, "N 2p": 2, "F 2p": 1, "the rest": 2}, "shares_of_the_lowest_empty_state_percent": {"C 2p": 56, "N 2p": 31, "O 2p": 3, "H 1s": 2, "the rest": 7}}, "structure": {"cell": {"a": 4.881, "b": 8.984, "c": 9.878, "beta": 91.15}, "sites": [["C", "2a", 0.0709, 0, 0.4722], ["C", "2a", 0.2, 0.1314, 0.5475], ["C", "2a", 0.2597, 0.0861, 0.6945], ["C", "2a", 0.3704, 0.2101, 0.7779], ["C", "2a", 0.4027, 0.7179, 0.1397], ["C", "2a", 0.4003, 0.439, 0.8597], ["H", "2a", 0.0542, 0.2231, 0.5443], ["H", "2a", 0.0679, 0.045, 0.735], ["H", "2a", 0.0775, 0.3805, 0.7253], ["H", "2a", 0.2421, 0.9005, 0.0257], ["H", "2a", 0.2524, 0.6349, 0.112], ["H", "2a", 0.4158, 0.2094, 0.3819], ["H", "2a", 0.3606, 0.555, 0.8772], ["H", "2a", 0.4044, -0.0067, 0.6996], ["H", "2a", 0.3928, 0.6037, 0.5106], ["H", "2a", 0.479, 0.7815, 0.4714], ["B", "2a", 0.1152, 0.2541, 0.1619], ["O", "2a", 0.1705, 0.4699, 0.4954], ["O", "2a", 0.2086, 0.9297, 0.387], ["N", "2a", 0.2502, 0.3492, 0.781], ["N", "2a", 0.3906, 0.8608, 0.0902], ["N", "2a", 0.4525, 0.1853, 0.4823], ["F", "2a", 0.0389, 0.3898, 0.0996], ["F", "2a", 0.0451, 0.7273, 0.7254], ["F", "2a", 0.082, 0.1392, 0.0674], ["F", "2a", 0.3922, 0.2641, 0.2029]], "relaxed_in": "r²SCAN+rVV10", "starting_structure": "a measured one from the Crystallography Open Database"}, "ground_state": {"method": "r²SCAN+rVV10", "program": "our DFT code", "energy_above_hull_meV_per_atom": 120, "magnetic_order": "none"}, "notes_on_the_results": {"notes": ["What a shell has below the lowest energy that is counted, as in the 2s bands of N, O and F, is left out, so its count can be short. That limit may run through a band here, so the marks and centres of H 1s and N 2p may depend on it.", "The remaining notes are on the crystal's structure and ground state.", "Its volume ends 7% smaller than in the measured structure from which it began. The calculation leaves out thermal and zero-point expansion."]}, "run_times": {"this_property": ["Our DFT code, r²SCAN+rVV10 single point with density of states (52 atoms, 45 k-points, 504-point k-mesh for the density of states): 3.3 min on 16 vCPUs (Intel Xeon)."]}}